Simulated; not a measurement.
{"formula": "Mn3V(PO4)4", "space_group": "Pm", "property": "effective masses", "method": {"name": "r²SCAN+U without spin–orbit coupling or phonons, as the bare bands' conductivity masses, averaged over each edge's carriers at 300 K", "program": "The DFT code and BoltzTraP2 26.3.1"}, "notes": ["A carrier's mass is the harmonic mean over directions.", "The distance to the next band is the least at one k-point, among the states within 0.1 eV of the edge.", "A density-of-states mass is that of one band with both spins which would hold as many carriers.", "The moments are held in their order, which a real crystal may have lost at 300 K. Another order, even of nearly the same energy, can halve or double a heavy mass.", "These masses can depend strongly on the U, and with the same U two codes differed by a quarter in one of our tests. Real carriers in such a crystal may hop as small polarons, which are left out.", "Coordinates of k are in the reciprocal axes of the conventional cell.", "The remaining notes are on the crystal's structure and ground state.", "In our tests on oxides, the gap in r²SCAN with a U missed measured ones by 0.5 eV on average, and was about as often too wide as too narrow.", "r²SCAN+U can choose the wrong magnetic order, or give one to a crystal that really has none."], "caution": "Some of these results are doubtful; see the notes after them.", "values": {"electron_mass_mₑ": 2.5, "electron_masses_by_direction_mₑ": {"along b": 1.3, "at 9° from the normal to the ab plane": 2.8, "at 9° from a": 16}, "electron_density_of_states_mass_mₑ": 1.8, "effective_density_of_conduction_states_at_300_K_per_cm3": 6e+19, "conduction_bottom_at": "Γ", "distance_to_the_next_conduction_band_of_its_spin_eV": 0.2, "distance_to_the_conduction_bottom_of_the_other_spin_eV": 0.23, "hole_mass_mₑ": 12, "hole_masses_by_direction_mₑ": {"along b": 6.4, "at 8° from a": 14, "at 8° from the normal to the ab plane": 30}, "hole_density_of_states_mass_mₑ": 6.6, "effective_density_of_valence_states_at_300_K_per_cm3": 4.3e+20, "valence_top_at": "zone-boundary point k = (0, 0, 0.5)", "distance_to_the_next_valence_band_of_its_spin_eV": 0.02, "distance_to_the_valence_top_of_the_other_spin_eV": 1.01}, "structure": {"cell": {"a": 4.824, "b": 5.908, "c": 9.733, "beta": 90.23}, "sites": [["Mn", "1a", 0, 0, 0], ["Mn", "1a", 0.3506, 0, 0.4952], ["Mn", "1b", 0.4955, 0.5, 0.9301], ["V", "1b", 0.877, 0.5, 0.4432], ["P", "1a", 0.5166, 0, 0.8115], ["P", "1a", 0.8235, 0, 0.3123], ["P", "1b", 0.0196, 0.5, 0.1157], ["P", "1b", 0.3149, 0.5, 0.622], ["O", "1a", 0.139, 0, 0.3344], ["O", "1a", 0.2036, 0, 0.8359], ["O", "1a", 0.5665, 0, 0.6564], ["O", "1a", 0.7728, 0, 0.1569], ["O", "1b", 0.068, 0.5, 0.2693], ["O", "1b", 0.2568, 0.5, 0.775], ["O", "1b", 0.6212, 0.5, 0.5946], ["O", "1b", 0.7061, 0.5, 0.0903], ["O", "2c", 0.1629, 0.2996, 0.5473], ["O", "2c", 0.1656, 0.2976, 0.0446], ["O", "2c", 0.6634, 0.2034, 0.8806], ["O", "2c", 0.682, 0.2048, 0.3831]], "relaxed_in": "r²SCAN+U (U = 1.7 eV on Mn and 1 eV on V)", "starting_structure": "a calculated one from the Materials Project"}, "ground_state": {"method": "r²SCAN+U", "program": "dft", "energy_above_hull_meV_per_atom": 39, "magnetic_order": "ferrimagnetic", "kind_of_order_is_decided_in_this_method": false}, "notes_on_the_results": {"notes": ["The gap of these bands, 0.34 eV, is well under HSE06's, 1.70, but HSE06 can overstate the gaps of such compounds, so either may be the nearer.", "The real crystal may be a metal, without these band edges.", "The remaining notes are on the crystal's structure and ground state.", "The magnetic order is undecided, since the lowest states are too close to rank with confidence.", "The gap depends on the order: in r²SCAN+U and on the same k-points, another state, with opposed spins and no net moment, has a gap that is 0.12 eV wider."], "on_the_method": {"known_error": "We have no test on magnets or on bands as narrow as its holes', whose masses depend strongly on the functional and the U, and whose real carriers often hop as small polarons."}}, "run_times": {"this_property": ["r²SCAN+U single point with band energies, 5 runs (24 atoms, 128 k-points, spin-polarised): from 50 s (bands at 57 k-points) to 2.9 min (bands at 320 k-points) on 16 vCPUs (AMD EPYC), summing to 9.3 min.", "BoltzTraP2, band interpolation and Boltzmann transport (24 atoms, 5 bands, 578 irreducible k-points): 6 s on 4 vCPUs (AMD EPYC).", "Together these used 2.5 vCPU-hours."]}}